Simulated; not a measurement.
{"formula": "C12H26Cl4N2O2Pt", "space_group": "P-1", "property": "orbital make-up of the electronic states", "method": {"name": "r²SCAN+rVV10, with Löwdin's projections of the states", "program": "our DFT code", "known_error": "In our tests on 61 crystals, our DFT code and VASP agreed within 0.05 eV on a centre and 1 point on a share nine times in ten, but another choice of orbitals often changes a share by 10 to 60% of itself, and typically moves a centre by 0.1 eV, or by 0.3 for an early metal's d and 0.7 for a metal's p."}, "notes": ["Our DFT code projects the states on free atoms' orbitals, made orthogonal by Löwdin's method, and our own script averages over energy, so counts and shares are approximate.", "A shell's centre is the mean energy of the middle 80% of its filled states, over all its element's atoms, and its marks are the means around their 10% and 90% points. Its count includes its share of the bonds, so a formally empty shell has one too.", "Energies are from the valence-band top, and states are counted down to −12 eV. A shell may have gaps between its marks, so its centre is a mean and needn't be a level. Weight in a distant band can pull a mark far out, and the centre too.", "The shares of the highest filled and the lowest empty state are means over any states that are degenerate with them. Those within 0.3 eV can differ, since a flatter band nearby can outweigh that state.", "The rest of the states lies in shells that aren't named, such as most elements' outer s, or in no orbital, as between the atoms. Most metals' empty p shells aren't projected on, so their neighbours' counts and shares take in part of that weight.", "These states are calculated without spin–orbit coupling, which would split Pt 5d.", "The remaining notes are on the crystal's structure and ground state.", "In a crystal of molecules, the gap in r²SCAN+rVV10 was typically 35 to 45% narrower than by G₀W₀ in our tests."], "caution": "Some of these results are doubtful; see the notes after them.", "values": {"filled_shells": {"N 2p": {"electrons_per_atom": 4.0, "centre_eV": -5.09, "lower_mark_eV": -9.3, "upper_mark_eV": -1.0}, "H 1s": {"electrons_per_atom": 0.7, "centre_eV": -4.92, "lower_mark_eV": -10.7, "upper_mark_eV": -2.4}, "Pt 5d": {"electrons_per_atom": 7.9, "centre_eV": -3.33, "lower_mark_eV": -5.7, "upper_mark_eV": -0.2}, "C 2p": {"electrons_per_atom": 3.0, "centre_eV": -4.39, "lower_mark_eV": -8.4, "upper_mark_eV": -2.3}, "O 2p": {"electrons_per_atom": 4.4, "centre_eV": -4.67, "lower_mark_eV": -9.7, "upper_mark_eV": -1.3}, "Cl 3p": {"electrons_per_atom": 5.4, "centre_eV": -1.4, "lower_mark_eV": -4.2, "upper_mark_eV": -0.2}}, "shares_within_0.3_eV_of_the_valence_band_top_percent": {"Cl 3p": 65, "Pt 5d": 27, "C 2p": 3, "N 2p": 2, "O 2p": 1, "H 1s": 1, "the rest": 1}, "shares_within_0.3_eV_of_the_conduction_band_bottom_percent": {"Cl 3p": 56, "Pt 5d": 38, "the rest": 5}, "shares_of_the_highest_filled_state_percent": {"Cl 3p": 58, "Pt 5d": 28, "N 2p": 5, "C 2p": 4, "O 2p": 3, "the rest": 1}, "shares_of_the_lowest_empty_state_percent": {"Cl 3p": 55, "Pt 5d": 39, "the rest": 6}}, "structure": {"cell": {"a": 6.228, "b": 8.05, "c": 10.455, "alpha": 91.18, "beta": 106.13, "gamma": 107.02}, "sites": [["N", "2i", 0.1661, 0.1004, 0.8652], ["H", "2i", 0.0508, 0.3382, 0.4538], ["H", "2i", 0.1525, 0.1675, 0.2872], ["H", "2i", 0.1318, 0.0594, 0.4303], ["H", "2i", 0.2132, 0.8337, 0.5657], ["H", "2i", 0.171, 0.7168, 0.7026], ["H", "2i", 0.196, 0.5555, 0.2902], ["H", "2i", 0.2537, 0.4334, 0.8014], ["H", "2i", 0.3014, 0.209, 0.9102], ["H", "2i", 0.3109, 0.4829, 0.6476], ["H", "2i", 0.2838, 0.7843, 0.3358], ["H", "2i", 0.4287, 0.6523, 0.439], ["H", "2i", 0.4331, 0.7242, 0.1548], ["H", "2i", 0.5315, 0.5725, 0.8008], ["Pt", "1a", 0, 0, 0], ["C", "2i", 0.0319, 0.1039, 0.3418], ["C", "2i", 0.0834, 0.7697, 0.6154], ["C", "2i", 0.1466, 0.0544, 0.7426], ["C", "2i", 0.3877, 0.4562, 0.7493], ["C", "2i", 0.3462, 0.6711, 0.3357], ["C", "2i", 0.4823, 0.304, 0.7451], ["O", "2i", 0.2879, 0.1459, 0.678], ["Cl", "2i", 0.011, 0.7168, 0.9563], ["Cl", "2i", 0.3765, 0.0677, 0.1492]], "relaxed_in": "r²SCAN+rVV10", "starting_structure": "a measured one from the Crystallography Open Database"}, "ground_state": {"method": "r²SCAN+rVV10", "program": "our DFT code", "energy_above_hull_meV_per_atom": 141, "magnetic_order": "none"}, "notes_on_the_results": {"notes": ["What a shell has below the lowest energy that is counted, as in the 2s bands of N, O and F, is left out, so its count can be short. That limit may run through a band here, so the marks and centres of H 1s may depend on it.", "The remaining notes are on the crystal's structure and ground state.", "The crystal's relaxation moved far from the starting structure.", "Its volume ends 6% smaller than in the measured structure from which it began. The calculation leaves out thermal and zero-point expansion."]}, "run_times": {"this_property": ["Our DFT code, r²SCAN+rVV10 single point with density of states (47 atoms, 60 k-points, 480-point k-mesh for the density of states): 1.9 min on 16 vCPUs (AMD EPYC)."]}}